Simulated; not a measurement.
{"formula": "BaOsTeO6", "space_group": "P312", "property": "relaxed structure and formation energy", "method": {"name": "r²SCAN", "program": "dft", "known_error": "On oxides and halides in our tests, it missed measured formation enthalpies by 0.07 eV per atom and volumes by 1% on average. Its competing phases and elements may have used any of our builds. Put on one zero, their energies agreed within 0.13 meV per atom in nine of ten, but about one magnetic run in fifty ended in another state."}, "notes": ["A learned potential took the relaxation's first steps, and DFT finished it. No distortion of lower symmetry was looked for, except any that an order of spins or orbitals brings, so the crystal may be unstable against one.", "The values with spin–orbit coupling rest on a further run, with no atom moved and the spins started along c. All the others leave it out.", "The hull is built from a list of measured and predicted phases of these elements, in the same method. Most of those were relaxed by a learned potential and then loosely by DFT, which in a few left the potential's cell as it was.", "In our tests the cohesive energies of 22 transition metals missed by 0.4 eV per atom on average, and a compound carries its elements' errors in proportion.", "The formation energy is relative to bcc Ba, hcp Os, trigonal Te and O₂ molecules.", "Our list of phases has no other structure of this formula, so none was compared.", "Its gap is called direct or indirect in the zone of the magnetic cell, which is twice as large as the crystal's primitive cell and folds its bands.", "With spin–orbit coupling a gap in r²SCAN is usually too narrow, so it needn't be nearer the real one than the gap without.", "The magnetic orders were compared without spin–orbit coupling, which is strong on Os, and can change which is lowest.", "r²SCAN can choose the wrong magnetic order, or give one to a crystal that really has none."], "caution": "Some of these results are doubtful; see the notes after them.", "structure": {"cell": {"a": 5.32, "c": 5.744}, "sites": [["Ba", "1a", 0, 0, 0], ["Os", "1d", "1/3", "2/3", 0.5], ["Te", "1f", "2/3", "1/3", 0.5], ["O", "6l", -0.0028, 0.383, 0.6913]], "relaxed_in": "r²SCAN", "before_relaxation": {"source": "a calculated one from the Alexandria database", "space_group": "P312", "cell": {"a": 5.417, "c": 5.793}, "sites": [["Ba", "1a", 0, 0, 0], ["Os", "1d", "1/3", "2/3", 0.5], ["Te", "1f", "2/3", "1/3", 0.5], ["O", "6l", 0.0095, 0.3825, 0.6903]]}}, "values": {"formation_energy_eV_per_atom": -1.654, "energy_above_hull_meV_per_atom": 38, "cohesive_energy_eV_per_atom": 4.93, "band_gap_eV": 0.25, "gap_is_direct": true, "least_direct_gap_eV": 0.25, "density_g_per_cm3": 6.5, "volume_Å3_per_atom": 15.64, "magnetic_order": "antiferromagnetic", "kind_of_order_is_decided_in_this_method": true, "net_moment_μB_per_formula_unit": 0.0, "formation_energy_with_spin_orbit_eV_per_atom": -1.646, "band_gap_with_spin_orbit_eV": 0.0, "dimensions_of_bonding": 3, "is_polar": false, "nearest_neighbours_Å": {"Te–O": 1.98, "Os–O": 2.0, "Ba–O": 2.71}, "neighbours": {"Ba": "6 O at 2.71 Å [BaO₆ octahedron, angles 82 to 99°]", "Os": "6 O at 2.00 Å [OsO₆ octahedron, angles 78 to 98°]", "Te": "6 O at 1.98 Å [TeO₆ octahedron, angles 79 to 98°]", "O": "1 Te at 1.98 Å, 1 Os at 2.00 Å (Te–O–Os 101°) and 1 Ba at 2.71 Å"}, "lowest_mixture_of_other_formulas": [{"formula": "BaOs2O6", "space_group": "P-1", "share_of_atoms": 0.5, "formation_energy_eV_per_atom": -1.703, "structure_is_by_analogy": true}, {"formula": "BaTe2O6", "space_group": "Cmcm", "share_of_atoms": 0.5, "formation_energy_eV_per_atom": -1.68, "structure_is_from": "the Materials Project"}], "energy_above_that_mixture_meV_per_atom": 38}, "notes_on_the_results": {"notes": ["Through its 6 O, Ba shares corners with 6 Os and 6 Te. Through its 6 O, Os shares edges with 3 Te, and corners with 6 Ba. Through its 6 O, Te shares edges with 3 Os, and corners with 6 Ba.", "With spin–orbit coupling any gap is at most 0.04 eV.", "Without a U, the gap in r²SCAN of a compound with moments on an open d shell can be several times too narrow.", "By the formula's charges, its Os has four 5d electrons, and in an octahedron spin–orbit coupling usually leaves such an ion with no moment (J = 0). So the real crystal may well have no moments on Os, and no order of them. In our tests K₂OsBr₆ and Ba₂YIrO₆ kept their moments even with the coupling, though both are really non-magnetic (Warzanowski et al., doi:10.1103/PhysRevB.108.125120, 2023; and Hammerath et al., arXiv:1707.06027, 2017)."]}, "run_times": {"relaxation_and_ground_state": ["The learned potential PET-MAD, first guess at the structure, which DFT may not use (9 atoms): 6 s on 4 vCPUs (AMD EPYC).", "r²SCAN single point, 10 runs: from 10 s (9 atoms, 96 k-points, light settings) to 57 s (9 atoms, 384 k-points, spin-polarised) on 4 vCPUs (Intel Xeon), summing to 4.7 min.", "r²SCAN single point, 3 runs (spin-polarised): from 10 s (36 atoms, 24 k-points, light settings) to 17 s (36 atoms, 50 k-points, light settings) on 16 vCPUs, summing to 37 s.", "r²SCAN relaxation (9 atoms, 150 k-points, spin-polarised, 10 steps): 26 s on 16 vCPUs (Intel Xeon).", "r²SCAN single point with band energies, 3 runs (18 atoms, 196 k-points, spin-polarised): from 11 s (bands at 25 k-points) to 34 s (bands at 71 k-points) on 16 vCPUs, summing to 58 s.", "r²SCAN single point with band energies (18 atoms, 48 k-points, bands at 12 k-points, spin-polarised): 43 s on 4 vCPUs (Intel Xeon).", "r²SCAN+SOC single point with band energies (18 atoms, 48 k-points, bands at 12 k-points): 22 s on 16 vCPUs (Intel Xeon).", "Together these used 60 vCPU-minutes."]}}